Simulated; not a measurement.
{"formula": "HfRhSi2", "space_group": "Pnma", "property": "relaxed structure and formation energy", "method": {"name": "r²SCAN", "program": "dft", "known_error": "On alloys and other crystals with few anions or none in our tests, it missed measured formation enthalpies by 0.05 eV per atom and volumes by 1.5% on average. Its competing phases and elements may have used any of our builds. Put on one zero, their energies agreed within 0.13 meV per atom in nine of ten, but about one magnetic run in fifty ended in another state."}, "notes": ["A learned potential took the relaxation's first steps, and DFT finished it. No distortion of lower symmetry was looked for, except any that an order of spins or orbitals brings, so the crystal may be unstable against one.", "The values with spin–orbit coupling rest on a further run, with no atom moved. All the others leave it out.", "The hull is built from a list of measured and predicted phases of these elements, in the same method. Most of those were relaxed by a learned potential and then loosely by DFT, which in a few left the potential's cell as it was.", "In our tests the cohesive energies of 22 transition metals missed by 0.4 eV per atom on average, and a compound carries its elements' errors in proportion.", "The states at the Fermi level are averaged over about 0.1 eV.", "A label such as Si1 counts that element's sites, in the structure's order.", "The formation energy is relative to hcp Hf, fcc Rh and diamond Si.", "Our list of phases has no other structure of this formula, so none was compared."], "structure": {"cell": {"a": 6.286, "b": 4.039, "c": 9.447}, "sites": [["Hf", "4c", 0.2434, 0.25, 0.1865], ["Rh", "4c", 0.085, 0.25, 0.9009], ["Si", "4c", 0.2295, 0.25, 0.4768], ["Si", "4c", 0.4554, 0.25, 0.8421]], "relaxed_in": "r²SCAN", "before_relaxation": {"source": "a calculated one from the Alexandria database", "space_group": "Pnma", "cell": {"a": 6.317, "b": 4.072, "c": 9.489}, "sites": [["Hf", "4c", 0.2426, 0.25, 0.1875], ["Rh", "4c", 0.0846, 0.25, 0.9014], ["Si", "4c", 0.2279, 0.25, 0.4771], ["Si", "4c", 0.4565, 0.25, 0.8419]]}}, "values": {"formation_energy_eV_per_atom": -0.795, "energy_above_hull_meV_per_atom": 59, "cohesive_energy_eV_per_atom": 6.08, "band_gap_eV": 0.0, "states_at_fermi_level_per_eV_per_atom": 0.41, "unenhanced_sommerfeld_coefficient_mJ_per_K2_per_mol_of_atoms": 0.97, "density_g_per_cm3": 9.35, "volume_Å3_per_atom": 14.99, "magnetic_order": "none", "formation_energy_with_spin_orbit_eV_per_atom": -0.793, "band_gap_with_spin_orbit_eV": 0.0, "states_at_fermi_level_with_spin_orbit_per_eV_per_atom": 0.41, "dimensions_of_bonding": 3, "is_polar": false, "nearest_neighbours_Å": {"Rh–Si": 2.39, "Si–Si": 2.43, "Hf–Si": 2.74}, "neighbours": {"Hf": "7 Si at 2.74 to 2.83 Å, 5 Rh (1 at 2.88, 2 at 3.00 and 2 at 3.06 Å) and 2 Hf at 3.36 Å", "Rh": "5 Si (1 at 2.39, 3 at 2.44 and 1 at 2.52 Å), 5 Hf (1 at 2.88, 2 at 3.00 and 2 at 3.06 Å) and 2 Rh at 2.95 Å [distorted cuboctahedron]", "Si1": "3 Si (1 at 2.43 and 2 at 2.65 Å), 3 Rh (2 at 2.44 and 1 at 2.52 Å) and 3 Hf (1 at 2.74 and 2 at 2.83 Å)", "Si2": "2 Rh at 2.39 and 2.44 Å, 3 Si (1 at 2.43 and 2 at 2.65 Å) and 4 Hf (2 at 2.78 and 2 at 2.79 Å)"}, "lowest_mixture_of_other_formulas": [{"formula": "Rh3Si4", "space_group": "Pnma", "share_of_atoms": 0.438, "formation_energy_eV_per_atom": -0.739, "structure_is_from": "the Materials Project"}, {"formula": "HfSi", "space_group": "Pnma", "share_of_atoms": 0.375, "formation_energy_eV_per_atom": -0.857, "structure_is_from": "the Materials Project"}, {"formula": "HfRhSi", "space_group": "Pnma", "share_of_atoms": 0.188, "formation_energy_eV_per_atom": -1.12, "structure_is_from": "the Materials Project"}], "energy_above_that_mixture_meV_per_atom": 59}, "notes_on_the_results": {"notes": ["No lower state came from starting with parallel or opposed spins."]}, "run_times": {"relaxation_and_ground_state": ["The learned potential PET-MAD, first guess at the structure, which DFT may not use (16 atoms): 11 s on 4 vCPUs (AMD EPYC).", "r²SCAN single point, 4 runs (16 atoms): from 13 s (144 k-points, light settings) to 21 s (36 k-points, spin-polarised) on 4 vCPUs (AMD EPYC), summing to 63 s.", "r²SCAN single point, 9 runs: from 9 s (16 atoms, 140 k-points, spin-polarised, light settings) to 36 s (32 atoms, 72 k-points, spin-polarised, light settings) on 16 vCPUs (AMD EPYC), summing to 2.6 min.", "r²SCAN relaxation (16 atoms, 168 k-points, 8 steps): 20 s on 16 vCPUs (AMD EPYC).", "r²SCAN single point with band energies (16 atoms, 210 k-points, bands at 186 k-points): 15 s on 16 vCPUs (AMD EPYC).", "r²SCAN single point with density of states (16 atoms, 105 k-points, 840-point k-mesh for the density of states): 14 s on 16 vCPUs (AMD EPYC).", "r²SCAN+SOC single point with density of states (16 atoms, 105 k-points, 840-point k-mesh for the density of states): 60 s on 16 vCPUs (AMD EPYC).", "Together these used 75 vCPU-minutes."]}}